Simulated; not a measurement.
{"formula": "Ba3Mn2O8", "space_group": "R-3m", "property": "vacancy", "of": {"defect": "Mn vacancy", "ends_as": "another defect, in which one O atom has moved into the empty site", "charge": 0}, "method": {"name": "r²SCAN+U (U = 1.7 eV on Mn) supercell, relaxed in a fixed cell", "program": "dft", "known_error": ""}, "notes": ["It is in an antiferromagnetic supercell of 78 atoms that repeats every 11.3 Å.", "With a U, the energy of elemental Mn has a shift that is fitted to measured formation enthalpies.", "In the compound the chemical potential of Mn is at most its element's, and wherever it is lower, the vacancy costs less by as much.", "Only the neutral defect was calculated, though in a crystal with a gap a charged one may cost less.", "The remaining notes are on the crystal's structure and ground state.", "In our tests on oxides, the gap in r²SCAN with a U missed measured ones by 0.5 eV on average, and was about as often too wide as too narrow.", "r²SCAN+U can choose the wrong magnetic order, or give one to a crystal that really has none."], "structure": {"cell": {"a": 5.718, "c": 21.442}, "sites": [["Ba", "3a", 0, 0, 0], ["Ba", "6c", 0, 0, 0.2069], ["Mn", "6c", 0, 0, 0.4071], ["O", "6c", 0, 0, 0.329], ["O", "18h", 0.1608, 0.8392, 0.5657]], "relaxed_in": "r²SCAN+U (U = 1.7 eV on Mn)", "starting_structure": "a measured one from the Crystallography Open Database"}, "values": {"formation_energy_with_its_atom_put_in_its_element_eV": 8.14, "element_as": "Mn's fitted energy", "change_of_net_moment_muB": 1.0}, "ground_state": {"method": "r²SCAN+U", "program": "dft", "energy_above_hull_meV_per_atom": 0, "magnetic_order": "antiferromagnetic"}, "notes_on_the_results": {"notes": ["Relaxing moves the nearest atoms: 4 O by between 1.41 Å inwards and 0.38 Å outwards. One O atom has left its own site and ends in the empty one. The distances that shorten by 0.4 Å or more, to under 3.6 Å, are 2 O–O from 2.76 to 1.41 Å, 1 Ba–O from 4.33 to 3.26 Å, 2 Ba–O from 4.33 to 3.37 Å and 2 O–O from 2.76 to 2.33 Å.", "The crystal's gap in r²SCAN+U is 2.13 eV, and the vacancy leaves 1.0 electrons in it, about 0.5 eV above the valence band, and 1.0 empty states in it, about 1.6 eV above the valence band. Further filled levels lie up to about 0.3 eV above the valence band.", "If Mn's charge in the crystal is +5, as was assumed, its vacancy leaves five holes. A U can hold them on single atoms, so relaxations were started with them on chosen atoms, and with none chosen. In the lowest, no single atom with a U takes up much of them. Of the four starts, three ended in that state. The start on 1 Mn at 4.0 Å, 3 Mn at 4.6 Å and 1 Mn at 5.7 Å ended with them on no single atom with a U, 0.61 eV higher. No start put a lone hole on a single anion. Other placements may be lower.", "A learned potential (PET-OMat) gave DFT its first guess. It also pushed the atoms around this vacancy to look for other minima, and the lowest that it reached in that way led DFT to a higher form. Four further starting structures for DFT had a new bond between two of the vacancy's anions, or one anion moved into the empty site. One of the second kind gave the lowest form. Also relaxed: the same site from a pushed guess, 0.21 eV higher (its largest move is O's 1.57 Å and its shortest new contact is O–O at 1.35 Å); the same site from a starting structure with bonded anions, 0.67 eV higher (its largest move is O's 1.18 Å and its shortest new contact is O–O at 1.28 Å); the same site from a starting structure with bonded anions, 1.00 eV higher (its largest move is O's 1.31 Å and its shortest new contact is O–O at 1.30 Å)."]}, "run_times": {"this_property": ["The learned potential PET-OMat, relaxations of a supercell with a vacancy (77 atoms, 1 defect position): 2.0 min on 16 vCPUs (AMD EPYC).", "r²SCAN+U relaxation in a fixed cell, 17 runs (8 k-points, spin-polarised): from 94 s (78 atoms, 5 steps) to 13 min (77 atoms, 10 steps) on 16 vCPUs (AMD EPYC), summing to 71 min.", "r²SCAN+U single point, 2 runs (13 atoms, spin-polarised): 25 s (48 k-points) and 31 s (108 k-points) on 4 vCPUs (AMD EPYC).", "r²SCAN+U single point (77 atoms, 18 k-points, spin-polarised): 1.9 min on 16 vCPUs (AMD EPYC).", "Together these used 20 vCPU-hours.", "Its runs, timed or not, include those on the perfect crystal, but not any shared ones behind its element's energy."]}}